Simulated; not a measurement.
{"formula": "CaAgCu2F8", "space_group": "I-4", "property": "a calculation that gave no result", "of": {"calculation": "magnetocrystalline anisotropy", "settings": {"functional": "r2SCAN", "self-consistent": true}}, "method": {"name": "magnetocrystalline anisotropy, for the crystal as relaxed in r²SCAN+U (U = 3 eV on Cu)", "program": "dft"}, "notes": ["The remaining notes are on the crystal's structure and ground state.", "r²SCAN+U can choose the wrong magnetic order, or give one to a crystal that really has none.", "Where Cu is beyond divalent, the gap and the moments can be false: r²SCAN with a U gave both to LaCuO₃, whose films are paramagnetic metals (Wang et al., arXiv:2504.07369, 2025)."], "caution": "The crystal's structure or ground state is in some doubt; see the notes after the results.", "structure": {"cell": {"a": 5.388, "c": 10.565}, "sites": [["Ag", "2a", 0, 0, 0], ["Ca", "2c", 0, 0.5, 0.25], ["Cu", "2b", 0, 0, 0.5], ["Cu", "2d", 0, 0.5, 0.75], ["F", "8g", 0.1612, 0.297, 0.4502], ["F", "8g", 0.163, 0.7894, 0.8032]], "relaxed_in": "r²SCAN+U (U = 3 eV on Cu)", "starting_structure": "a calculated one from the Alexandria database"}, "ground_state": {"method": "r²SCAN+U", "program": "dft", "energy_above_hull_meV_per_atom": 109, "magnetic_order": "ferrimagnetic", "kind_of_order_is_decided_in_this_method": false}, "notes_on_the_results": {"notes": ["The anisotropy is not settled, since in a self-consistent run the spins cant by 30°, so that the order is no longer collinear. The finest k-mesh has 125 points, with a smearing of 0.05 eV.", "The remaining notes are on the crystal's structure and ground state.", "The magnetic order is undecided, since the lowest states are too close to rank with confidence.", "The crystal has moments on Ag, which has no U, and in our tests on such compounds the gap in r²SCAN+U was typically a third of HSE06's."]}, "run_times": {"this_calculation": ["r²SCAN single point with force-theorem magnetic anisotropy, stopped by an error (12 atoms, 5×5×5 k-mesh, spin-polarised): 31 s on 16 vCPUs (AMD EPYC).", "r²SCAN single point (12 atoms, 5×5×5 k-mesh, spin-polarised): 50 s on 4 vCPUs (AMD EPYC).", "pymatgen, Ewald sums of magnetic dipoles: 1 s on 4 vCPUs (AMD EPYC).", "r²SCAN+SOC single point, 4 runs (12 atoms, 5×5×5 k-mesh): 58 s to 15 min each on 16 vCPUs (AMD EPYC), summing to 20 min.", "Together these used 5.6 vCPU-hours."]}}